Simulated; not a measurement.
{"formula": "Ba4AgO", "space_group": "Cmcm", "property": "orbital make-up of the electronic states", "method": {"name": "r²SCAN, with Löwdin's projections of the states", "program": "our DFT code", "known_error": "In our tests on 61 crystals, our DFT code and VASP agreed within 0.05 eV on a centre and 1 point on a share nine times in ten, but another choice of orbitals often changes a share by 10 to 60% of itself, and typically moves a centre by 0.1 eV, or by 0.3 for an early metal's d and 0.7 for a metal's p."}, "notes": ["Our DFT code projects the states on free atoms' orbitals, made orthogonal by Löwdin's method, and our own script averages over energy, so counts and shares are approximate.", "The remaining notes are on the crystal's structure and ground state.", "r²SCAN can give a metal moments that are too large, or that the real one lacks, and can choose the wrong order."], "caution": "Some of these results are doubtful; see the notes after them.", "values": {"filled_shells": null, "shares_at_the_fermi_level_percent": null}, "structure": {"cell": {"a": 10.648, "b": 9.407, "c": 10.772}, "sites": [["Ba", "8f", 0, 0.216, 0.0517], ["Ba", "8g", 0.1889, 0.5161, 0.25], ["Ag", "4c", 0, 0.8943, 0.25], ["O", "4c", 0, 0.3587, 0.25]], "relaxed_in": "r²SCAN", "starting_structure": "a calculated one from the Alexandria database"}, "ground_state": {"method": "r²SCAN", "program": "our DFT code", "energy_above_hull_meV_per_atom": 32, "magnetic_order": "ferromagnetic", "kind_of_order_is_decided_in_this_method": false}, "notes_on_the_results": {"notes": ["A run for this analysis departs from the ground state's: a moment differs by 0.20 μB. So one of the two isn't converged, or they are in different states. For that reason its figures, which follow, don't count as the crystal's values. Filled states per atom, of the shells that this analysis covers, with their centre, and in brackets their mean energies around the 10% and the 90% mark: Ba 5p, 5.9 electrons at −14.49 eV (−14.74 to −14.07); Ag 4d, 9.9 electrons at −4.79 eV (−4.89 to −4.73); O 2p, 5.3 electrons at −4.09 eV (−4.19 to −3.91). Energies are from the Fermi level, and states are counted down to −12 eV, or −17 for Ba 5p. A shell may have gaps between its marks, and a little weight in a distant band can pull either one far out.", "A run for this analysis departs from the ground state's: a moment differs by 0.20 μB. So one of the two isn't converged, or they are in different states. For that reason its figures, which follow, don't count as the crystal's values. States at the Fermi level, per eV and per atom of each element: Ba 5d 0.793, Ag 4d 0.015 and O 2p 0.063. So the states there are 73% Ba 5d, 1% O 2p and 25% in other orbitals. The d shell of Ba is wide enough to take in part of its neighbours' states, so its share can be too high. All the states, of both spins, per eV and atom: 0.720 at the Fermi level. Below it they average 0.709 over 0.3 eV and 0.555 over 1.5 eV, and above it 0.800 and 1.166. Within 1.5 eV of the Fermi level, and averaged over about 0.1 eV, that density is highest (1.55) at the upper end of that range. It is lowest (0.054) at the lower end of that range.", "The remaining notes are on the crystal's structure and ground state.", "The magnetic order is undecided, since a rougher run with opposed spins, which are slight within the atomic spheres, ended near or below parallel spins and wasn't followed up."]}, "run_times": {"this_property": ["Our DFT code, r²SCAN single point with density of states, 4 runs (12 atoms, 600-point k-mesh for the density of states, spin-polarised): from 3.3 min (100 k-points) to 8.3 min (320 k-points) on 16 vCPUs (AMD EPYC), summing to 22 min.", "Of these, the runs added for the analysis of the shells (methods run: r²SCAN) used 2.7 vCPU-hours.", "Of these, the runs added for the analysis of the Fermi level (methods run: r²SCAN) used 3.1 vCPU-hours.", "A calculation may also rest on runs that weren't added for it."]}}